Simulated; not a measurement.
{"formula": "C6H3B3F9K3", "space_group": "P-1", "property": "refractive index and optical absorption", "method": {"name": "r²SCAN+rVV10 by independent particles, moved to HSE06's gap, without excitons, local fields, phonons or spin–orbit coupling", "program": "dft", "known_error": "In our tests on 54 crystals with direct gaps over 1.2 eV, it missed the refractive index measured below the gap by 3% on average, while Abbe numbers were about a quarter too high, and absorption near the edge was often only half the measured."}, "notes": ["Local fields, which are strong in a molecule or a molecular ion, would lower the index most along its bonds, and can halve the birefringence.", "The onsets rest on HSE06's gap, which is too narrow in such halides, and leave out excitons, which lower a real edge and so take back part of that error. In our tests on five, that gap lay from 1.5 eV under the measured edge of absorption to 0.3 above it.", "Coordinates of k are in the reciprocal axes of the conventional cell.", "The remaining notes are on the crystal's structure and ground state.", "The gap in r²SCAN+rVV10 is typically 20 to 30% too narrow, by our tests."], "caution": "The crystal's structure or ground state is in some doubt; see the notes after the results.", "structure": {"cell": {"a": 7.207, "b": 8.777, "c": 11.027, "alpha": 68.32, "beta": 75.05, "gamma": 70.95}, "sites": [["K", "2i", 0.0401, 0.2696, 0.227], ["K", "2i", 0.2623, 0.11, 0.5965], ["K", "2i", 0.285, 0.7943, 0.0437], ["B", "2i", 0.1747, 0.2174, 0.923], ["B", "2i", 0.2022, 0.7995, 0.4394], ["B", "2i", 0.4939, 0.2915, 0.2358], ["C", "2i", 0.344, 0.3028, 0.8257], ["C", "2i", 0.3561, 0.4581, 0.8266], ["C", "2i", 0.3609, 0.6985, 0.3463], ["C", "2i", 0.3594, 0.5411, 0.3429], ["C", "2i", 0.4911, 0.2258, 0.7406], ["C", "2i", 0.5023, 0.5389, 0.7445], ["H", "2i", 0.252, 0.5144, 0.8988], ["H", "2i", 0.2442, 0.4812, 0.4091], ["H", "2i", 0.4967, 0.0982, 0.745], ["F", "2i", 0.0005, 0.3412, 0.9554], ["F", "2i", 0.0643, 0.7073, 0.5281], ["F", "2i", 0.0846, 0.9535, 0.3606], ["F", "2i", 0.1144, 0.1203, 0.8676], ["F", "2i", 0.2352, 0.1042, 0.0458], ["F", "2i", 0.2939, 0.8472, 0.5141], ["F", "2i", 0.309, 0.8113, 0.7906], ["F", "2i", 0.3891, 0.186, 0.3438], ["F", "2i", 0.4027, 0.329, 0.1235]], "relaxed_in": "r²SCAN+rVV10", "starting_structure": "a measured one from the Crystallography Open Database"}, "values": {"refractive_index_at_long_wavelengths": 1.54, "electronic_permittivity": 2.37, "refractive_index_at_589_nm": 1.56, "refractive_index_at_589_nm_by_polarisation": {"at 43° from c": 1.44, "at 40° from b": 1.62, "at 42° from a": 1.62}, "birefringence_at_long_wavelengths": 0.16, "birefringence_at_589_nm": 0.18, "abbe_number": 35, "onset_of_direct_absorption_at_1_per_μm_eV": 5.78, "onset_above_band_gap_eV": 0.01, "onset_of_direct_absorption_at_10_per_μm_eV": 5.78, "direct_absorption_at_589_nm_per_μm": 0, "efficiency_of_an_ideal_solar_cell_0.5_μm_thick_by_direct_absorption_percent": 0.0}, "ground_state": {"method": "r²SCAN+rVV10", "program": "dft", "energy_above_hull_meV_per_atom": 89, "magnetic_order": "none"}, "notes_on_the_results": {"notes": ["Every transition is moved up by 0.80 eV, which makes the least direct gap 5.78 eV, as in HSE06. That is also its band gap, to within 0.02 eV.", "The transition across r²SCAN+rVV10's least direct gap, at a point near k = (0.44, −0.07, 0.16), is weak: its Kane energy 2|p|²/m is 0.45 eV, as a mean over polarisations. The first transition at that point whose mean Kane energy is 1 eV or more lies 0.14 eV higher. But absorption is strong just above that gap, so the transition across the least direct gap doesn't describe the edge.", "Some polarisation reaches 1 per μm at 5.78 eV, and at 5.98 eV all of them do, a spread of 0.21 eV. The first polarisation lies at 45° from a and the last at 43° from c, 85° apart.", "Up to 13 eV, the mean ε₂, smoothed by 0.1 eV, has peaks of 8.3 at 6.0 eV and 1.6 at 12.0 eV.", "The remaining notes are on the crystal's structure and ground state.", "Its volume ends 6% smaller than in the measured structure from which it began."]}, "run_times": {"this_property": ["HSE06 single point with band energies (48 atoms, 12 k-points, bands at 8 k-points): 79 s on 32 vCPUs (AMD EPYC).", "r²SCAN+rVV10 single point with independent-particle optics (48 atoms, 36 k-points, 260 bands, k·p interpolation between the k-points): 57 s on 16 vCPUs (AMD EPYC).", "r²SCAN+rVV10 single point with independent-particle optics (48 atoms, 36 k-points, 1 k-point for the optics, 86 empty bands): 40 s on 16 vCPUs (AMD EPYC).", "Together these used 68 vCPU-minutes."]}}